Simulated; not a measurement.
{"formula": "Sr2Ag3In4Ga", "space_group": "P-4m2", "property": "orbital make-up of the electronic states", "method": {"name": "r²SCAN, with Löwdin's projections of the states", "program": "our DFT code", "known_error": "In our tests on 61 crystals, our DFT code and VASP agreed within 0.05 eV on a centre and 1 point on a share nine times in ten, but another choice of orbitals often changes a share by 10 to 60% of itself, and typically moves a centre by 0.1 eV, or by 0.3 for an early metal's d and 0.7 for a metal's p."}, "notes": ["Our DFT code projects the states on free atoms' orbitals, made orthogonal by Löwdin's method, and our own script averages over energy, so counts and shares are approximate.", "A shell's centre is the mean energy of the middle 80% of its filled states, over all its element's atoms, and its marks are the means around their 10% and 90% points. Its count includes its share of the bonds, so a formally empty shell has one too.", "Energies are from the Fermi level, and states are counted down to −12 eV, or −17 for In 5s, In 5p, Ga 4s and Ga 4p. A shell may have gaps between its marks, so its centre is a mean and needn't be a level. Weight in a distant band can pull a mark far out, and the centre too.", "Densities of states are of both spins, and are converged to about 5%, except beside narrow peaks and in dips. Those at the Fermi level are averaged over about 0.1 eV, so beside a steep edge they take in its tail.", "The rest of the states lies in shells that aren't named, such as most elements' outer s, or in no orbital, as between the atoms. Most metals' empty p shells aren't projected on, so their neighbours' counts and shares take in part of that weight.", "The empty d shell of Sr is projected on for the shares, and not for the counts.", "The d shell of Sr is wide enough to take in part of the neighbours' states, so its weight at the Fermi level can be too high.", "These states are calculated without spin–orbit coupling, which would split In 5p."], "structure": {"cell": {"a": 4.607, "c": 11.875}, "sites": [["Sr", "2g", 0, 0.5, 0.2461], ["Ag", "1a", 0, 0, 0], ["Ag", "2g", 0, 0.5, 0.6392], ["In", "1c", 0.5, 0.5, 0.5], ["In", "1d", 0, 0, 0.5], ["In", "2g", 0, 0.5, 0.8687], ["Ga", "1b", 0.5, 0.5, 0]], "relaxed_in": "r²SCAN", "starting_structure": "a calculated one from the Alexandria database"}, "values": {"filled_shells": {"Ag 4d": {"electrons_per_atom": 9.8, "centre_eV": -5.11, "lower_mark_eV": -5.7, "upper_mark_eV": -4.4}, "In 5s": {"electrons_per_atom": 1.3, "centre_eV": -5.52, "lower_mark_eV": -8.1, "upper_mark_eV": -1.6}, "In 5p": {"electrons_per_atom": 2.5, "centre_eV": -2.38, "lower_mark_eV": -6.2, "upper_mark_eV": -0.3}, "Ga 4s": {"electrons_per_atom": 1.2, "centre_eV": -6.28, "lower_mark_eV": -8.6, "upper_mark_eV": -2.4}, "Ga 4p": {"electrons_per_atom": 2.4, "centre_eV": -2.91, "lower_mark_eV": -6.8, "upper_mark_eV": -0.5}}, "states_at_the_fermi_level_per_eV_per_atom": 0.42, "mean_states_per_eV_per_atom_in_ranges_from_the_fermi_level": {"−1.5 to 0 eV": 0.45, "−0.3 to 0 eV": 0.46, "0 to 0.3 eV": 0.4, "0 to 1.5 eV": 0.34}, "shares_at_the_fermi_level_percent": {"In 5p": 51, "Sr 4d": 23, "Ga 4p": 8, "In 5s": 5, "Ag 4d": 4, "Ga 4s": 1, "the rest": 9}, "states_at_the_fermi_level_per_eV_per_atom_of_its_element": {"Sr 4d": 0.47, "Ag 4d": 0.06, "In 5s": 0.049, "In 5p": 0.53, "Ga 4s": 0.044, "Ga 4p": 0.33}}, "ground_state": {"method": "r²SCAN", "program": "our DFT code", "energy_above_hull_meV_per_atom": 36, "magnetic_order": "none"}, "notes_on_the_results": {"notes": ["Within 1.5 eV of the Fermi level the density of states, per eV and atom and averaged over about 0.1 eV, is highest (0.56) at −0.45 eV. It stays above half of that from −2.23 to +1.38 eV, which reaches beyond those 1.5 eV. Within 1.5 eV of the Fermi level it is lowest (0.23) at the upper end of that range."]}, "run_times": {"this_property": ["Our DFT code, r²SCAN single point with density of states, 2 runs (10 atoms, 192 k-points, 1,176-point k-mesh for the density of states): 40 to 50 s each on 16 vCPUs (AMD EPYC).", "Of these, the runs added for the analysis of the shells (methods run: r²SCAN) used 13 vCPU-minutes.", "Of these, the runs added for the analysis of the Fermi level (methods run: r²SCAN) used 11 vCPU-minutes.", "A calculation may also rest on runs that weren't added for it."]}}